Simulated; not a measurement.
{"formula": "Cs2Y2PaSe6", "space_group": "C2/m", "property": "lattice thermal conductivity", "of": {"temperature_K": 600}, "method": {"name": "the phonons' Boltzmann equation with three-phonon, four-phonon and isotope scattering but none by spins, and wave-like tunnelling between branches, on forces from r²SCAN+rVV10", "program": "The DFT code, phono3py 4.13 and FourPhonon 1.3, with our own scripts for the force constants", "known_error": "In our test of r²SCAN near 300 K on 44 crystals that are bonded in three dimensions, it lay typically 13% above single crystals' measured values and 50% above polycrystals', and one in ten was off by a factor of 2. None of those was a metal or a magnet, or held hydrogen."}, "notes": ["The crystal is taken as perfectly ordered, and any mixing of its elements on one kind of site, as in a solid solution, would usually lower the conductivity, and greatly if their masses differ widely.", "The conductivity is a mean over directions, for the perfect lattice as it is at 0 K, whether or not that survives to this temperature.", "The force constants were fitted to the forces in 128 randomly displaced supercells, with Born charges found by perturbation theory with PBEsol+U, on the crystal as relaxed in that, with a U of 4 eV on Pa.", "The forces are those of the ferromagnetic state that was calculated, at 0 K. Heat that the spins carry is left out, and so is their scattering of phonons. That scattering would lower the lattice's part, above all where the spins are disordered. In our test at 300 K, MnF₂, MnO and MnTe, and NiO and Fe₂O₃ with a U, came out at 0.7 to 1.4 times their measured conductivities, but Cr₂O₃ at 3.4 times.", "The strongest bonds set the cubic forces' share, which says little of a loosely held atom.", "The carriers' medians are weighted by the heat that each mode carries, and that of the free path needn't be the product of the other two. These medians follow whichever modes still carry the heat, so more scattering can raise them.", "Branches are counted from the lowest at each wavevector.", "The phonons' mesh has 810 wavevectors, and a listed mode's share of the heat is that of all its equivalent wavevectors together. The modes nearest Γ also stand for the longer waves that the mesh misses, so their shares, and those of the lowest frequencies, depend on the mesh.", "Tunnelling between branches is in the conductivity, and is left out of the shares of the heat and of the medians.", "An element's sites are numbered in the order in which the structure lists them.", "The heat capacity and the diffusivity too are the vibrations' alone.", "Pa is taken as one isotope, and the defects that radioactive decay leaves in a real crystal, which lower its conductivity, are left out.", "Wavevectors q are in the reciprocal axes of the conventional cell.", "The vibrations are calculated without spin–orbit coupling, which can shift them with such heavy atoms.", "The remaining notes are on the crystal's structure and ground state.", "Few compounds of Pa have been made, so a missing competing phase is likelier than usual.", "A partly filled 5f shell has several states in r²SCAN, and a calculation can end in one that is up to 0.1 eV per atom above the lowest, with another gap and another ranking of the magnetic orders.", "r²SCAN puts the filled 5f levels of protactinium too high and the empty ones too low, so the real gap may be much wider than r²SCAN's.", "With spin–orbit coupling a gap in r²SCAN+rVV10 is usually too narrow, so it needn't be nearer the real one than the gap without.", "r²SCAN+rVV10 can choose the wrong magnetic order, or give one to a crystal that really has none."], "caution": "The crystal's structure or ground state is in some doubt; see the notes after the results.", "values": {"conductivity_W_per_m_K": 0.77, "conductivity_by_axis_W_per_m_K": {"a": 0.93, "b": 0.9, "c": 0.52}, "principal_conductivities_W_per_m_K": [0.48, 0.9, 0.93], "isotopically_pure_conductivity_W_per_m_K": 0.77, "conductivity_in_100_nm_grains_W_per_m_K": 0.66, "conductivity_by_axis_within_one_100_nm_grain_W_per_m_K": {"a": 0.78, "b": 0.79, "c": 0.44}, "frequency_below_which_heat_is_carried_in_100_nm_grains_cm-1": {"50%": 39, "90%": 158}, "percent_of_heat_by_the_lowest_three_branches_in_100_nm_grains": 57, "lattice_thermal_diffusivity_mm2_per_s": 0.65, "isochoric_heat_capacity_MJ_per_m3_K": 1.18, "heat_carriers": {"median_free_path_nm": 7.5, "median_speed_km_per_s": 1.7, "median_lifetime_ps": 4.7, "percent_of_heat_capacity_that_carries_half_the_heat": 1.6}, "frequency_below_which_heat_is_carried_cm-1": {"50%": 33, "90%": 117}, "percent_of_heat_by_frequency_cm-1": {"0 to 20": 26, "20 to 40": 32, "40 to 60": 15, "60 to 80": 6, "80 to 100": 9, "100 to 120": 3, "120 to 140": 1, "140 to 160": 1, "160 to 180": 4, "over 180": 4}, "percent_of_heat_by_branch": {"1": 20, "2": 21, "3": 23, "4": 3, "5": 3, "6": 2, "7 to 33": 28}, "modes_that_carry_the_most_heat": [{"branch": 3, "at": "q = (1/9, 0, 0)", "equivalent_wavevectors": 2, "frequency_cm-1": 18, "speed_km_per_s": 3.4, "lifetime_ps": 34, "percent_of_heat": 3.1}, {"branch": 3, "at": "q = (0, 1/5, 0)", "equivalent_wavevectors": 2, "frequency_cm-1": 19, "speed_km_per_s": 3.5, "lifetime_ps": 27, "percent_of_heat": 2.8}, {"branch": 1, "at": "q = (1/9, 0, −1/9)", "equivalent_wavevectors": 2, "frequency_cm-1": 10, "speed_km_per_s": 1.9, "lifetime_ps": 75, "percent_of_heat": 2.0}, {"branch": 1, "at": "q = (0, 1/5, 1/9)", "equivalent_wavevectors": 4, "frequency_cm-1": 13, "speed_km_per_s": 2.2, "lifetime_ps": 24, "percent_of_heat": 1.6}, {"branch": 3, "at": "q = (0, 0, 1/9)", "equivalent_wavevectors": 2, "frequency_cm-1": 14, "speed_km_per_s": 3.1, "lifetime_ps": 26, "percent_of_heat": 1.6}, {"branch": 3, "at": "q = (1/9, 1/5, −1/9)", "equivalent_wavevectors": 4, "frequency_cm-1": 26, "speed_km_per_s": 3.1, "lifetime_ps": 12, "percent_of_heat": 1.5}, {"branch": 3, "at": "q = (1/9, 1/5, 0)", "equivalent_wavevectors": 4, "frequency_cm-1": 27, "speed_km_per_s": 3.4, "lifetime_ps": 9.0, "percent_of_heat": 1.4}, {"branch": 3, "at": "q = (0, 1/5, 1/9)", "equivalent_wavevectors": 4, "frequency_cm-1": 23, "speed_km_per_s": 3.4, "lifetime_ps": 9.1, "percent_of_heat": 1.4}], "heat_capacity_weighted_anharmonic_linewidth_percent_of_frequency": 3.9, "cubic_forces_at_classical_thermal_displacements_percent_of_harmonic": 29, "four_phonon_percent_of_heat_carrying_phonons_scattering": 13, "tunnelling_percent_of_conductivity": 17}, "structure": {"cell": {"a": 7.223, "b": 12.523, "c": 8.823, "beta": 106}, "sites": [["Cs", "4g", 0, 0.1676, 0], ["Y", "4h", 0, 0.3334, 0.5], ["Pa", "2c", 0, 0, 0.5], ["Se", "4i", 0.2709, 0, 0.3152], ["Se", "8j", 0.2285, 0.166, 0.6848]], "relaxed_in": "r²SCAN+rVV10", "starting_structure": "a calculated one from the Alexandria database"}, "ground_state": {"method": "r²SCAN+rVV10", "program": "dft", "energy_above_hull_meV_per_atom": 0, "magnetic_order": "ferromagnetic", "kind_of_order_is_decided_in_this_method": false}, "notes_on_the_results": {"notes": ["The direction of the lowest principal value lies along the normal to a and b.", "The conductivity would be 14% higher without four-phonon scattering, and unchanged in the relaxation-time approximation.", "Our own correction for the longest sound waves, which phono3py's mesh samples poorly, gives 9% of the conductivity.", "The grains' walls are taken to scatter every phonon. The conductivity in grains includes 0.13 W/(m K) of tunnelling, which was calculated again with the walls' scattering added to the modes' widths. The values by axis within one grain include tunnelling.", "Tunnelling isn't calculated again for the mean values without four-phonon scattering and with one isotope of each element, but is held at 0.13 W/(m K).", "By the fitted force constants, the lowest optical mode at Γ is 48 cm⁻¹, moving the atoms mostly along a, with 74% of its kinetic energy on Cs, 11% on Pa and 11% on Se; and the lowest mode of the waves that double the cell, at q = (0, 0, 1/2), is 24 cm⁻¹, moving the atoms mostly along a, with 50% of its kinetic energy on Se (31% on Se2 and 19% on Se1), 31% on Pa and 19% on Y. Under 40 cm⁻¹ the fit can be off by tens of cm⁻¹, and can hide a weak instability. A mode can be low because its atoms are heavy, so these shares needn't show which atom is held most loosely.", "A separate calculation of its harmonic spectrum, by frozen waves, found no imaginary mode at its own wavevectors.", "The remaining notes are on the crystal's structure and ground state.", "The ground state's moments on protactinium are the spins alone, without the orbital moments that spin–orbit coupling brings. The real moments on protactinium, and their order, may be quite different, or they may vanish.", "The magnetic order is undecided, since the lowest states are too close to rank with confidence. The spins lie 7.2 Å or more apart and hardly couple, so they would be paramagnetic at all but the lowest temperatures."]}, "run_times": {"this_property": ["Drawing of randomly displaced supercells: 1 s on 4 vCPUs (AMD EPYC).", "r²SCAN+rVV10 single point, 132 runs (spin-polarised): from 13 s (33 atoms, 6 k-points) to 4.1 min (55 atoms, 6 k-points) on 16 vCPUs, summing to 1.8 h.", "PBEsol+U single point, 5 runs (11 atoms, spin-polarised): from 14 s (18 k-points, light settings) to 10 min (30 k-points) on 4 vCPUs (Intel Xeon), summing to 12 min.", "PBEsol+U search for the lowest filling of the orbitals, 2 runs (11 atoms, 8 k-points, spin-polarised, light settings): 13 to 31 s each on 4 vCPUs (Intel Xeon).", "PBEsol+U relaxation (11 atoms, 30 k-points, spin-polarised, 5 steps): 58 s on 16 vCPUs (Intel Xeon).", "PBEsol+U single point with band energies, 3 runs (11 atoms, 96 k-points, spin-polarised): from 25 s (bands at 17 k-points) to 45 s (bands at 76 k-points) on 16 vCPUs (Intel Xeon), summing to 1.7 min.", "PBEsol+U DFPT permittivity and Born charges with their ground state (11 atoms, 45 k-points, 96-point k-mesh for the field's response in a reduced basis, spin-polarised): 4.8 min on 16 vCPUs (Intel Xeon).", "phono3py and FourPhonon, phonon Boltzmann transport with three-phonon scattering and randomly sampled four-phonon processes, after a fit of force constants to given forces (11 atoms, 810 three-phonon q-points): 6.7 min on 16 vCPUs (AMD EPYC).", "Together these used 33 vCPU-hours."]}}